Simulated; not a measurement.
{"formula": "YAuGeTe3", "space_group": "P2_1/m", "property": "Bader charges", "method": {"name": "r²SCAN+rVV10, with Bader's analysis of the density", "program": "our DFT code", "known_error": "In our tests on over 100 crystals, our DFT code's and VASP's mean charges of an element differed by 0.01 e in the median, and by about 0.3 e at most, in perchlorates, where our DFT code's match a calculation with all the electrons."}, "notes": ["Sites are numbered by element in the order of the structure's list, and are given only where an element's atoms differ by 0.05 e or more.", "A Bader charge is not an oxidation state: in a salt it's usually smaller, and in an alloy it also counts how the atoms share the space.", "Our own script averages the atoms' charges, and gives any maximum of the density on a bond between two like atoms of a non-metal or metalloid to those atoms.", "The values leave out spin–orbit coupling.", "The remaining notes are on the crystal's structure and ground state.", "Without spin–orbit coupling, a narrow gap in r²SCAN+rVV10 of a compound of Sb, Te, Hg or Tl can be too wide as well as too narrow.", "With spin–orbit coupling a gap in r²SCAN+rVV10 is usually too narrow, so it needn't be nearer the real one than the gap without."], "values": {"mean_charges_e": {"Y": 1.82, "Au": -0.39, "Ge": 0.47, "Te": -0.63}, "charges_of_unlike_sites_e": {"Te1": -0.89, "Te2": -0.33, "Te3": -0.67}, "mean_basin_volumes_Å3": {"Y": 15.9, "Au": 25.3, "Ge": 22.3, "Te": 37.0}}, "structure": {"cell": {"a": 8.353, "b": 4.267, "c": 10.179, "beta": 105.97}, "sites": [["Y", "2e", 0.231, 0.25, 0.178], ["Au", "2e", 0.628, 0.25, 0.5966], ["Ge", "2e", 0.8696, 0.25, 0.3054], ["Te", "2e", 0.0648, 0.25, 0.864], ["Te", "2e", 0.1976, 0.25, 0.4802], ["Te", "2e", 0.5215, 0.25, 0.8255]], "relaxed_in": "r²SCAN+rVV10", "starting_structure": "a calculated one from the Open Quantum Materials Database"}, "ground_state": {"method": "r²SCAN+rVV10", "program": "our DFT code", "energy_above_hull_meV_per_atom": 113, "magnetic_order": "none"}, "run_times": {"this_property": ["Our DFT code, r²SCAN+rVV10 single point with Bader charges (12 atoms, 120 k-points): 15 s on 16 vCPUs (AMD EPYC)."]}}